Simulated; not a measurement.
{"pair": "As–Nb", "atomic_numbers": [33, 41], "series": ["Short-range repulsion between As and another atom", "Short-range repulsion between Nb and another atom"], "about": "The energy of two neutral atoms as they're pushed together, over that of the separate atoms in the same method. It sets how an ion scatters and slows in plasma etching, sputtering and implantation. Each value is that of the lowest electronic state found with the nuclei at rest. A real collision can be too fast to stay in that state, and can eject electrons, and in a solid the neighbours change the last few eV.", "method": "All-electron calculations in PySCF, spin-unrestricted, with scalar relativity (spin-free X2C), Gaussian nuclei, density fitting and no spin–orbit coupling. The basis is Dyall's uncontracted all-electron triple-zeta one, to which we added even-tempered diffuse functions, and d and f functions in its gaps. It has no counterpoise correction. Of the functionals, r²SCAN is the main one, and only ωB97M-V has a term for dispersion.", "search": "At each distance r²SCAN searched the spins and the numbers of filled σ, π, δ and φ orbitals, in the like double-zeta basis, with real orbitals and the symmetry C2v. It moved one electron at a time, tried the neighbouring distances' configurations and orbitals, and tried opposite spins on the two atoms. The other methods ranked up to twelve of its configurations within 2 eV of its lowest, in that basis. Its own lowest few and each of theirs were then run in the triple-zeta basis, where each method gives its lowest. They all start from r²SCAN's orbitals, so they can miss a state that it puts higher or lacks, as where Hartree–Fock would part the two spins further, or slide into another of the same symmetry. No solution's stability was tested, so one may be a saddle point, and too high. For each free atom, up to eight within 2 eV were run in every method. A d-block atom was also run from every high-spin filling of its s and d orbitals, and of their hybrids. Under about 100 eV, Hartree–Fock then made a like search of its own for the pair, and gives the lower of its two results. MP2 and CCSD(T) weren't run on that search's states.", "correlated_methods": "CCSD(T) is unrestricted MP2 in the triple-zeta basis, plus the difference between CCSD(T) and MP2 in the double-zeta one, without its highest empty orbitals. For the pair it's the lowest over the configurations that are lowest in r²SCAN, ωB97M-V or MP2. A run with an amplitude over 0.6 has broken down, and isn't counted, for the pair or for an atom. CCSD(T) also needs the same Hartree–Fock determinant in both bases. So under 100 eV it isn't given where a jump in the difference between their MP2 correlation energies suggests otherwise, as at about 0.2% of points. MP2 and CCSD(T) correlate the outer 28 of the 74 electrons, and are given only at distances where a gap still lies between those and the rest. In MP2 tests of four heavy pairs that freeze shallow shells, that raised the repulsion by up to 4% at 20 to 110 eV, and by up to 16% at a few eV.", "formulas": "ZBL, Kr–C and Molière aren't calculations of this pair. They're the general screened Coulomb formulas that simulators of sputtering and implantation use, with the last two on Firsov's screening length, as in SDTrimSP's manual (Mutzke et al., report IPP 2019-02).", "numerical_checks": "A sample of 89 pairs was searched again, about twice as widely. Atoms with open d shells are the hardest to search, and there is one such atom in 39 of those pairs, and two in 14. Of the sample's 1845 distances, the second search was over 0.05 eV lower at 5 (at worst by 0.08 eV, for Mg–La at 2.2 Å, or 4% of its energy of 2.11 eV), and the first at 4 (at worst by 0.12 eV, for Br–Zr at 2 Å, or 7.1% of its energy of -1.67 eV). At 24 test geometries of 12 pairs, a much finer grid, exact integrals on the same density, and dropping fewer nearly dependent functions each moved r²SCAN's repulsion by at most 0.004 eV, and at most 0.7%.", "lab_check": "This sort of pair hasn't been checked against measurements, which we have only for pairs of noble gases. Pairs of noble gases missed our check against 26 curves of 14 pairs, which were fitted to the scattering of fast beams between 1954 and 1974, and mostly come from one review (Leonas, Sov. Phys. Usp. 15, 266 (1973)). At the middles of those curves, from 0.4 to 78 eV, r²SCAN's closest approach is off by a mean 5.4% (the mark was 5%, the signed mean is +3.7% and the worst 13%), CCSD(T)'s by 5.4% and the ZBL formula's by 9.7%. In its changes between pairs, of a mean 0.61 Å, r²SCAN is off by 21% (the mark was a third), with the right sign in 219 of the 222 over 0.1 Å.", "free_atoms_in_r²SCAN": {"As": {"spin": 3, "highest_filled_level_eV": -6.31}, "Nb": {"spin": 5, "highest_filled_level_eV": -3.62}}, "energies_eV": [{"distance_Å": 0.3, "r²SCAN": 8570.8, "LDA": 8549.8, "PBE0": 8565.9, "ωB97M-V": 8570.6, "Hartree–Fock": 8580.5, "ZBL": 8673.2, "Kr–C": 8441.0, "Molière": 8851.9}, {"distance_Å": 0.35, "r²SCAN": 5768.5, "LDA": 5750.4, "PBE0": 5765.1, "ωB97M-V": 5769.1, "Hartree–Fock": 5781.2, "ZBL": 5837.3, "Kr–C": 5691.7, "Molière": 6229.0}, {"distance_Å": 0.4, "r²SCAN": 3990.4, "LDA": 3975.5, "PBE0": 3987.3, "ωB97M-V": 3990.8, "Hartree–Fock": 3999.3, "MP2": 3994.3, "CCSD(T)": 3995.3, "ZBL": 4064.6, "Kr–C": 3960.7, "Molière": 4523.1}, {"distance_Å": 0.45, "r²SCAN": 2872.6, "LDA": 2860.2, "PBE0": 2870.3, "ωB97M-V": 2873.1, "Hartree–Fock": 2880.7, "MP2": 2875.6, "CCSD(T)": 2876.6, "ZBL": 2908.5, "Kr–C": 2826.8, "Molière": 3359.1}, {"distance_Å": 0.5, "r²SCAN": 2123.2, "LDA": 2112.2, "PBE0": 2122.2, "ωB97M-V": 2124.1, "Hartree–Fock": 2135.8, "MP2": 2125.9, "CCSD(T)": 2127.9, "ZBL": 2128.0, "Kr–C": 2060.5, "Molière": 2536.3}, {"distance_Å": 0.6, "r²SCAN": 1122.8, "LDA": 1115.6, "PBE0": 1121.9, "ωB97M-V": 1123.0, "Hartree–Fock": 1128.6, "MP2": 1121.9, "CCSD(T)": 1123.1, "ZBL": 1200.1, "Kr–C": 1151.6, "Molière": 1497.5}, {"distance_Å": 0.7, "r²SCAN": 635.9, "LDA": 630.4, "PBE0": 635.5, "ωB97M-V": 636.1, "Hartree–Fock": 641.3, "MP2": 634.6, "CCSD(T)": 635.9, "ZBL": 713.2, "Kr–C": 678.3, "Molière": 913.0}, {"distance_Å": 0.8, "r²SCAN": 386.4, "LDA": 381.7, "PBE0": 386.2, "ωB97M-V": 386.6, "Hartree–Fock": 392.0, "MP2": 385.2, "CCSD(T)": 386.5, "ZBL": 440.6, "Kr–C": 415.4, "Molière": 569.1}, {"distance_Å": 0.9, "r²SCAN": 245.8, "LDA": 241.4, "PBE0": 245.6, "ωB97M-V": 245.8, "Hartree–Fock": 251.8, "MP2": 244.5, "CCSD(T)": 245.9, "ZBL": 280.6, "Kr–C": 261.9, "Molière": 360.5}, {"distance_Å": 1.0, "r²SCAN": 159.5, "LDA": 155.4, "PBE0": 159.2, "ωB97M-V": 159.3, "Hartree–Fock": 165.7, "MP2": 158.1, "CCSD(T)": 159.6, "ZBL": 183.2, "Kr–C": 168.8, "Molière": 231.3}, {"distance_Å": 1.1, "r²SCAN": 104.0, "LDA": 100.4, "PBE0": 104.0, "ωB97M-V": 103.9, "Hartree–Fock": 109.6, "MP2": 102.8, "CCSD(T)": 104.2, "ZBL": 122.2, "Kr–C": 110.6, "Molière": 149.9}, {"distance_Å": 1.2, "r²SCAN": 67.67, "LDA": 64.62, "PBE0": 67.68, "ωB97M-V": 67.84, "Hartree–Fock": 72.84, "MP2": 66.82, "CCSD(T)": 67.97, "ZBL": 83.12, "Kr–C": 73.39, "Molière": 97.96}, {"distance_Å": 1.3, "r²SCAN": 43.23, "LDA": 40.85, "PBE0": 43.36, "ωB97M-V": 43.66, "Hartree–Fock": 47.68, "MP2": 42.71, "CCSD(T)": 43.61, "ZBL": 57.5, "Kr–C": 49.2, "Molière": 64.47}, {"distance_Å": 1.4, "r²SCAN": 27.13, "LDA": 24.97, "PBE0": 27.26, "ωB97M-V": 27.53, "Hartree–Fock": 31.33, "MP2": 26.68, "CCSD(T)": 27.45, "ZBL": 40.41, "Kr–C": 33.25, "Molière": 42.68}, {"distance_Å": 1.5, "r²SCAN": 16.6, "LDA": 14.61, "PBE0": 16.72, "ωB97M-V": 16.96, "Hartree–Fock": 20.63, "MP2": 16.2, "CCSD(T)": 16.86, "ZBL": 28.82, "Kr–C": 22.61, "Molière": 28.4}, {"distance_Å": 1.6, "r²SCAN": 9.555, "LDA": 7.371, "PBE0": 9.539, "ωB97M-V": 9.474, "Hartree–Fock": 13.53, "MP2": 8.847, "CCSD(T)": 9.44, "ZBL": 20.82, "Kr–C": 15.46, "Molière": 18.98}, {"distance_Å": 1.8, "r²SCAN": 1.093, "LDA": -0.782, "PBE0": 1.181, "ωB97M-V": 1.247, "Hartree–Fock": 5.209, "MP2": 0.413, "CCSD(T)": 0.974, "ZBL": 11.26, "Kr–C": 7.327, "Molière": 8.575}, {"distance_Å": 2.0, "r²SCAN": -2.282, "LDA": -3.983, "PBE0": -2.137, "ωB97M-V": -1.981, "Hartree–Fock": 1.533, "MP2": -2.934, "CCSD(T)": -2.386, "ZBL": 6.335, "Kr–C": 3.519, "Molière": 3.922}, {"distance_Å": 2.2, "r²SCAN": -3.209, "LDA": -4.79, "PBE0": -3.031, "ωB97M-V": -2.792, "Hartree–Fock": -0.02, "MP2": -3.672, "CCSD(T)": -3.296, "ZBL": 3.676, "Kr–C": 1.708, "Molière": 1.812}], "closest_approach": {"about": "The turning point of a head-on collision with that energy in the centre-of-mass frame, by interpolating each method's energies.", "values": [{"energy_eV": 1, "distance_Å": {"r²SCAN": 1.804, "LDA": 1.737, "PBE0": 1.807, "ωB97M-V": 1.81, "Hartree–Fock": 2.038, "MP2": 1.778, "CCSD(T)": 1.799, "ZBL": 2.715, "Kr–C": 2.35, "Molière": 2.356}, "formulas'_errors_in_%_of_r²SCAN's_distance": {"ZBL": 50.5, "Kr–C": 30.3, "Molière": 30.6}, "of_the_methods_but_Hartree–Fock": {"spread_in_%_of_r²SCAN's_distance": 4.0, "against_ZBL": "all stop the atoms closer together"}}, {"energy_eV": 3, "distance_Å": {"r²SCAN": 1.737, "LDA": 1.685, "PBE0": 1.738, "ωB97M-V": 1.739, "Hartree–Fock": 1.906, "MP2": 1.717, "CCSD(T)": 1.733, "ZBL": 2.277, "Kr–C": 2.044, "Molière": 2.069}, "formulas'_errors_in_%_of_r²SCAN's_distance": {"ZBL": 31.1, "Kr–C": 17.7, "Molière": 19.2}, "of_the_methods_but_Hartree–Fock": {"spread_in_%_of_r²SCAN's_distance": 3.1, "against_ZBL": "all stop the atoms closer together"}}, {"energy_eV": 10, "distance_Å": {"r²SCAN": 1.593, "LDA": 1.559, "PBE0": 1.592, "ωB97M-V": 1.592, "Hartree–Fock": 1.667, "MP2": 1.582, "CCSD(T)": 1.591, "ZBL": 1.84, "Kr–C": 1.716, "Molière": 1.761}, "formulas'_errors_in_%_of_r²SCAN's_distance": {"ZBL": 15.6, "Kr–C": 7.8, "Molière": 10.6}, "of_the_methods_but_Hartree–Fock": {"spread_in_%_of_r²SCAN's_distance": 2.1, "against_ZBL": "all stop the atoms closer together"}}, {"energy_eV": 30, "distance_Å": {"r²SCAN": 1.379, "LDA": 1.364, "PBE0": 1.38, "ωB97M-V": 1.382, "Hartree–Fock": 1.41, "MP2": 1.376, "CCSD(T)": 1.381, "ZBL": 1.488, "Kr–C": 1.427, "Molière": 1.486}, "formulas'_errors_in_%_of_r²SCAN's_distance": {"ZBL": 7.9, "Kr–C": 3.5, "Molière": 7.8}, "of_the_methods_but_Hartree–Fock": {"spread_in_%_of_r²SCAN's_distance": 1.3, "against_ZBL": "all stop the atoms closer together"}}, {"energy_eV": 100, "distance_Å": {"r²SCAN": 1.109, "LDA": 1.101, "PBE0": 1.109, "ωB97M-V": 1.109, "Hartree–Fock": 1.123, "MP2": 1.107, "CCSD(T)": 1.11, "ZBL": 1.151, "Kr–C": 1.124, "Molière": 1.195}, "formulas'_errors_in_%_of_r²SCAN's_distance": {"ZBL": 3.8, "Kr–C": 1.4, "Molière": 7.7}, "of_the_methods_but_Hartree–Fock": {"spread_in_%_of_r²SCAN's_distance": 0.8, "against_ZBL": "all stop the atoms closer together"}}, {"energy_eV": 300, "distance_Å": {"r²SCAN": 0.855, "LDA": 0.852, "PBE0": 0.855, "ωB97M-V": 0.855, "Hartree–Fock": 0.86, "MP2": 0.854, "CCSD(T)": 0.855, "ZBL": 0.885, "Kr–C": 0.87, "Molière": 0.941}, "formulas'_errors_in_%_of_r²SCAN's_distance": {"ZBL": 3.5, "Kr–C": 1.7, "Molière": 10.1}, "of_the_methods_but_Hartree–Fock": {"spread_in_%_of_r²SCAN's_distance": 0.4, "against_ZBL": "all stop the atoms closer together"}}, {"energy_eV": 1000, "distance_Å": {"r²SCAN": 0.619, "LDA": 0.618, "PBE0": 0.619, "ωB97M-V": 0.62, "Hartree–Fock": 0.62, "MP2": 0.619, "CCSD(T)": 0.62, "ZBL": 0.634, "Kr–C": 0.626, "Molière": 0.681}, "formulas'_errors_in_%_of_r²SCAN's_distance": {"ZBL": 2.4, "Kr–C": 1.0, "Molière": 10.0}, "of_the_methods_but_Hartree–Fock": {"spread_in_%_of_r²SCAN's_distance": 0.2, "against_ZBL": "all stop the atoms closer together"}}, {"energy_eV": 3000, "distance_Å": {"r²SCAN": 0.4431, "LDA": 0.4425, "PBE0": 0.443, "ωB97M-V": 0.4432, "Hartree–Fock": 0.4435, "MP2": 0.4433, "CCSD(T)": 0.4433, "ZBL": 0.4452, "Kr–C": 0.4409, "Molière": 0.4698}, "formulas'_errors_in_%_of_r²SCAN's_distance": {"ZBL": 0.5, "Kr–C": -0.5, "Molière": 6.0}, "of_the_methods_but_Hartree–Fock": {"spread_in_%_of_r²SCAN's_distance": 0.2, "against_ZBL": "all stop the atoms closer together"}}]}, "momentum_transfer_cross_section": {"about": "The classical scattering integral of 1 − cos θ over the impact area, at that energy in the centre-of-mass frame, by our own quadrature. A calculated curve counts only where it's positive, so the pair's attraction is left out. The nuclear stopping is the energy that the moving atom loses to one at rest, integrated over the impact area, and so is that area times half its loss in a head-on collision. It's for the elements' mean masses, and leaves out electronic stopping.", "values": [{"energy_eV": 100, "area_Å²": {"r²SCAN": 4.5, "LDA": 4.43, "PBE0": 4.5, "ωB97M-V": 4.51, "Hartree–Fock": 4.6, "MP2": 4.48, "CCSD(T)": 4.51, "ZBL": 4.86, "Kr–C": 4.6, "Molière": 5.12}, "formulas'_errors_in_%_of_r²SCAN's_area": {"ZBL": 8.0, "Kr–C": 2.2, "Molière": 13.9}, "nuclear_stopping": {"As on Nb": {"energy_in_the_laboratory_eV": 181, "eV_Å²": {"r²SCAN": 402.0, "ZBL": 434.0}}, "Nb on As": {"energy_in_the_laboratory_eV": 224, "eV_Å²": {"r²SCAN": 498.0, "ZBL": 538.0}}}}, {"energy_eV": 300, "area_Å²": {"r²SCAN": 2.78, "LDA": 2.76, "PBE0": 2.78, "ωB97M-V": 2.78, "Hartree–Fock": 2.82, "MP2": 2.78, "CCSD(T)": 2.79, "ZBL": 2.94, "Kr–C": 2.84, "Molière": 3.28}, "formulas'_errors_in_%_of_r²SCAN's_area": {"ZBL": 5.7, "Kr–C": 2.0, "Molière": 17.9}, "nuclear_stopping": {"As on Nb": {"energy_in_the_laboratory_eV": 542, "eV_Å²": {"r²SCAN": 746.0, "ZBL": 788.0}}, "Nb on As": {"energy_in_the_laboratory_eV": 672, "eV_Å²": {"r²SCAN": 925.0, "ZBL": 977.0}}}}, {"energy_eV": 1000, "area_Å²": {"r²SCAN": 1.48, "LDA": 1.48, "PBE0": 1.48, "ωB97M-V": 1.48, "Hartree–Fock": 1.49, "MP2": 1.48, "CCSD(T)": 1.48, "ZBL": 1.57, "Kr–C": 1.53, "Molière": 1.81}, "formulas'_errors_in_%_of_r²SCAN's_area": {"ZBL": 5.9, "Kr–C": 3.1, "Molière": 22.3}, "nuclear_stopping": {"As on Nb": {"energy_in_the_laboratory_eV": 1806, "eV_Å²": {"r²SCAN": 1320.0, "ZBL": 1400.0}}, "Nb on As": {"energy_in_the_laboratory_eV": 2240, "eV_Å²": {"r²SCAN": 1640.0, "ZBL": 1740.0}}}}, {"energy_eV": 3000, "area_Å²": {"r²SCAN": 0.797, "LDA": 0.794, "PBE0": 0.796, "ωB97M-V": 0.797, "Hartree–Fock": 0.798, "MP2": 0.797, "CCSD(T)": 0.797, "ZBL": 0.809, "Kr–C": 0.792, "Molière": 0.924}, "formulas'_errors_in_%_of_r²SCAN's_area": {"ZBL": 1.5, "Kr–C": -0.6, "Molière": 15.9}, "nuclear_stopping": {"As on Nb": {"energy_in_the_laboratory_eV": 5419, "eV_Å²": {"r²SCAN": 2130.0, "ZBL": 2170.0}}, "Nb on As": {"energy_in_the_laboratory_eV": 6720, "eV_Å²": {"r²SCAN": 2650.0, "ZBL": 2690.0}}}}]}, "electronic_states": {"about": "In r²SCAN. The screening is the energy as a share of the bare nuclei's repulsion. The spin is the excess of electrons with one spin over those with the other, or 2S. Where S² is well over S(S + 1), the determinant mixes several spin states, and its spin needn't be the true ground state's. Other methods' spins are given where their lowest configuration's differs. A dipole is positive if the second atom's end is. The next configuration's energy is over the lowest's, and is given only where one that was run lies within 1 eV. It has to differ in its numbers of σ, π, δ or φ electrons, or of doubly filled orbitals.", "values": [{"distance_Å": 0.3, "screening": 0.132, "electrons": "29 σ, 32 π, 12 δ, 1 φ", "spin": 2, "S²": 2.0, "highest_filled_level_eV": -1.49, "dipole_D": -2.13, "spin_in_other_methods": {"Hartree–Fock": 0}, "next_configuration_eV": 0.71, "starts_tried": 10}, {"distance_Å": 0.35, "screening": 0.104, "electrons": "28 σ, 34 π, 12 δ", "spin": 2, "S²": 2.0, "highest_filled_level_eV": -3.85, "dipole_D": 0.62, "next_configuration_eV": 0.57, "starts_tried": 15}, {"distance_Å": 0.4, "screening": 0.0819, "electrons": "28 σ, 34 π, 12 δ", "spin": 2, "S²": 2.0, "highest_filled_level_eV": -4.4, "dipole_D": 1.37, "next_configuration_eV": 0.9, "starts_tried": 11}, {"distance_Å": 0.45, "screening": 0.0663, "electrons": "28 σ, 34 π, 12 δ", "spin": 2, "S²": 2.01, "highest_filled_level_eV": -4.07, "dipole_D": 0.73, "next_configuration_eV": 0.12, "starts_tried": 11}, {"distance_Å": 0.5, "screening": 0.0545, "electrons": "30 σ, 32 π, 12 δ", "spin": 0, "S²": 0.0, "highest_filled_level_eV": -4.0, "dipole_D": 4.05, "starts_tried": 8}, {"distance_Å": 0.6, "screening": 0.0346, "electrons": "30 σ, 32 π, 12 δ", "spin": 0, "S²": 0.0, "highest_filled_level_eV": -5.25, "dipole_D": 3.07, "starts_tried": 12}, {"distance_Å": 0.7, "screening": 0.0228, "electrons": "30 σ, 32 π, 12 δ", "spin": 0, "S²": 0.0, "highest_filled_level_eV": -4.72, "dipole_D": 3.26, "starts_tried": 11}, {"distance_Å": 0.8, "screening": 0.0159, "electrons": "30 σ, 32 π, 12 δ", "spin": 0, "S²": 0.0, "highest_filled_level_eV": -4.27, "dipole_D": 3.33, "starts_tried": 9}, {"distance_Å": 0.9, "screening": 0.0114, "electrons": "30 σ, 32 π, 12 δ", "spin": 0, "S²": 0.0, "highest_filled_level_eV": -3.68, "dipole_D": 3.1, "starts_tried": 13}, {"distance_Å": 1.0, "screening": 0.00819, "electrons": "30 σ, 32 π, 12 δ", "spin": 0, "S²": 0.0, "highest_filled_level_eV": -3.1, "dipole_D": 2.71, "next_configuration_eV": 0.57, "starts_tried": 13}, {"distance_Å": 1.1, "screening": 0.00587, "electrons": "31 σ, 32 π, 11 δ", "spin": 2, "S²": 2.0, "highest_filled_level_eV": -3.72, "dipole_D": 0.11, "spin_in_other_methods": {"LDA": 0, "ωB97M-V": 0, "MP2": 0, "CCSD(T)": 0}, "next_configuration_eV": 0.28, "starts_tried": 19}, {"distance_Å": 1.2, "screening": 0.00417, "electrons": "31 σ, 32 π, 11 δ", "spin": 2, "S²": 2.0, "highest_filled_level_eV": -3.03, "dipole_D": 0.87, "spin_in_other_methods": {"Hartree–Fock": 4, "MP2": 0}, "next_configuration_eV": 0.2, "starts_tried": 41}, {"distance_Å": 1.3, "screening": 0.00288, "electrons": "32 σ, 32 π, 10 δ", "spin": 4, "S²": 6.01, "highest_filled_level_eV": -3.49, "dipole_D": -1.39, "next_configuration_eV": 0.69, "starts_tried": 33}, {"distance_Å": 1.4, "screening": 0.00195, "electrons": "32 σ, 32 π, 10 δ", "spin": 4, "S²": 6.01, "highest_filled_level_eV": -3.91, "dipole_D": -0.52, "starts_tried": 33}, {"distance_Å": 1.5, "screening": 0.00128, "electrons": "32 σ, 32 π, 10 δ", "spin": 4, "S²": 6.02, "highest_filled_level_eV": -4.18, "dipole_D": 0.22, "spin_in_other_methods": {"ωB97M-V": 2}, "next_configuration_eV": 0.47, "starts_tried": 39}, {"distance_Å": 1.6, "screening": 0.000785, "electrons": "33 σ, 32 π, 9 δ", "spin": 2, "S²": 2.01, "highest_filled_level_eV": -4.19, "dipole_D": 1.44, "spin_in_other_methods": {"Hartree–Fock": 4}, "next_configuration_eV": 0.1, "starts_tried": 42}, {"distance_Å": 1.8, "screening": 0.000101, "electrons": "33 σ, 32 π, 9 δ", "spin": 2, "S²": 2.02, "highest_filled_level_eV": -4.6, "dipole_D": 2.67, "spin_in_other_methods": {"MP2": 0}, "next_configuration_eV": 0.24, "starts_tried": 37}, {"distance_Å": 2.0, "screening": -0.000234, "electrons": "33 σ, 32 π, 9 δ", "spin": 2, "S²": 2.05, "highest_filled_level_eV": -4.84, "dipole_D": 3.51, "spin_in_other_methods": {"MP2": 0}, "next_configuration_eV": 0.26, "starts_tried": 40}, {"distance_Å": 2.2, "screening": -0.000362, "electrons": "33 σ, 32 π, 9 δ", "spin": 2, "S²": 2.2, "highest_filled_level_eV": -4.97, "dipole_D": 4.04, "spin_in_other_methods": {"MP2": 0}, "next_configuration_eV": 0.7, "starts_tried": 32}]}, "convergence_with_the_basis": [{"distance_Å": 0.45, "r²SCAN_eV": {"double_zeta": 2897.8, "triple_zeta": 2872.6, "quadruple_zeta": 2868.7}, "triple_over_quadruple_in_%": 0.1}, {"distance_Å": 0.9, "r²SCAN_eV": {"double_zeta": 246.9, "triple_zeta": 245.8, "quadruple_zeta": 244.6}, "triple_over_quadruple_in_%": 0.5}, {"distance_Å": 1.4, "r²SCAN_eV": {"double_zeta": 27.26, "triple_zeta": 27.13, "quadruple_zeta": 27.0}, "triple_over_quadruple_in_%": 0.5}, {"distance_Å": 1.8, "r²SCAN_eV": {"double_zeta": 1.104, "triple_zeta": 1.093, "quadruple_zeta": 1.073}, "triple_over_quadruple_in_%": 1.8}], "against_VASP": {"about": "How close VASP's PAW files can come. These are other runs than those above: r²SCAN without spin and with Fermi smearing of 0.3 eV, for the pair and its atoms, so that both codes treat spin and occupations alike. The values are free energies. VASP had its PBE-made files, a cubic box of 11 Å and the stated cutoff. Its error is against PySCF with all electrons, and includes those of its frozen cores, its overlapping spheres, its cutoff and its box, and that of PySCF's basis. The box's reached 3.5% in tests with Cs, at 3 eV. VASP's error is given as a percentage only where the all-electron repulsion is over 3 eV. A null is a run that didn't converge or finish, as VASP's may not where its spheres overlap far.", "values": [{"distance_Å": 1.0, "all_electrons_eV": 156.3, "VASP_eV": {"As and Nb_pv at 400 eV": 93.61, "As_d and Nb_sv at 400 eV": 154.8, "As_sv_GW and Nb_sv_GW at 900 eV": 175.1}, "error_in_%": {"As and Nb_pv at 400 eV": -40.1, "As_d and Nb_sv at 400 eV": -1.0, "As_sv_GW and Nb_sv_GW at 900 eV": 12.0}}, {"distance_Å": 1.1, "all_electrons_eV": 100.9, "VASP_eV": {"As and Nb_pv at 400 eV": 64.33, "As_d and Nb_sv at 400 eV": 93.74, "As_sv_GW and Nb_sv_GW at 900 eV": 106.6}, "error_in_%": {"As and Nb_pv at 400 eV": -36.2, "As_d and Nb_sv at 400 eV": -7.1, "As_sv_GW and Nb_sv_GW at 900 eV": 5.7}}, {"distance_Å": 1.2, "all_electrons_eV": 64.86, "VASP_eV": {"As and Nb_pv at 400 eV": 44.42, "As_d and Nb_sv at 400 eV": 57.12, "As_sv_GW and Nb_sv_GW at 900 eV": 66.34}, "error_in_%": {"As and Nb_pv at 400 eV": -31.5, "As_d and Nb_sv at 400 eV": -11.9, "As_sv_GW and Nb_sv_GW at 900 eV": 2.3}}, {"distance_Å": 1.3, "all_electrons_eV": 41.12, "VASP_eV": {"As and Nb_pv at 400 eV": 30.62, "As_d and Nb_sv at 400 eV": 35.18, "As_sv_GW and Nb_sv_GW at 900 eV": 41.49}, "error_in_%": {"As and Nb_pv at 400 eV": -25.5, "As_d and Nb_sv at 400 eV": -14.4, "As_sv_GW and Nb_sv_GW at 900 eV": 0.9}}, {"distance_Å": 1.4, "all_electrons_eV": 25.13, "VASP_eV": {"As and Nb_pv at 400 eV": 20.62, "As_d and Nb_sv at 400 eV": 21.61, "As_sv_GW and Nb_sv_GW at 900 eV": 25.27}, "error_in_%": {"As and Nb_pv at 400 eV": -17.9, "As_d and Nb_sv at 400 eV": -14.0, "As_sv_GW and Nb_sv_GW at 900 eV": 0.5}}, {"distance_Å": 1.5, "all_electrons_eV": 14.22, "VASP_eV": {"As and Nb_pv at 400 eV": 12.91, "As_d and Nb_sv at 400 eV": 12.66, "As_sv_GW and Nb_sv_GW at 900 eV": 14.27}, "error_in_%": {"As and Nb_pv at 400 eV": -9.2, "As_d and Nb_sv at 400 eV": -11.0, "As_sv_GW and Nb_sv_GW at 900 eV": 0.4}}, {"distance_Å": 1.6, "all_electrons_eV": 6.768, "VASP_eV": {"As and Nb_pv at 400 eV": 6.774, "As_d and Nb_sv at 400 eV": 6.336, "As_sv_GW and Nb_sv_GW at 900 eV": 6.786}, "error_in_%": {"As and Nb_pv at 400 eV": 0.1, "As_d and Nb_sv at 400 eV": -6.4, "As_sv_GW and Nb_sv_GW at 900 eV": 0.3}}, {"distance_Å": 1.8, "all_electrons_eV": -1.52, "VASP_eV": {"As and Nb_pv at 400 eV": -1.215, "As_d and Nb_sv at 400 eV": -1.417, "As_sv_GW and Nb_sv_GW at 900 eV": -1.514}}, {"distance_Å": 2.0, "all_electrons_eV": -4.801, "VASP_eV": {"As and Nb_pv at 400 eV": -4.684, "As_d and Nb_sv at 400 eV": -4.767, "As_sv_GW and Nb_sv_GW at 900 eV": -4.793}}, {"distance_Å": 2.2, "all_electrons_eV": -5.643, "VASP_eV": {"As and Nb_pv at 400 eV": -5.6, "As_d and Nb_sv at 400 eV": -5.635, "As_sv_GW and Nb_sv_GW at 900 eV": -5.637}}]}, "run_times": ["a free atom's levels in PySCF, in r²SCAN and then Hartree–Fock, to choose its frozen core, 2 runs (1 atoms): 3 to 13 s each on 16 vCPUs (AMD EPYC, Intel Xeon).", "all-electron runs of a free atom in PySCF: a search of its configurations in r²SCAN, and then LDA, PBE0, ωB97M-V, Hartree–Fock, MP2 and CCSD(T), 2 runs (1 atoms): 27 to 170 s each on 16 vCPUs (AMD EPYC, Intel Xeon).", "all-electron runs of the pair at each distance in PySCF: a search of its configurations in r²SCAN, and then LDA, PBE0, ωB97M-V, Hartree–Fock, MP2 and CCSD(T) (2 atoms): 4,172 s on 32 vCPUs (AMD EPYC).", "a search of the pair's configurations, in all-electron Hartree–Fock in PySCF (2 atoms): 1,745 s on 16 vCPUs (AMD EPYC).", "all-electron runs of a free atom in PySCF, from each high-spin filling of its s and d orbitals: r²SCAN, LDA, PBE0, ωB97M-V, Hartree–Fock, MP2 and CCSD(T) (1 atoms): 182 s on 16 vCPUs (AMD EPYC).", "all-electron r²SCAN single points without spin in PySCF, of the pair and its atoms (2 atoms): 177 s on 16 vCPUs (AMD EPYC)."]}